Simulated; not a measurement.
{"reaction": "[Zr(OH)₄(H₂O)₂] + H₂PO₂⁻ + H⁺ ⇌ [Zr(H₂PO₂)(OH)₃(H₂O)₂] + H₂O", "what": "Exchange of hydroxide, oxide or water for H₂PO₂⁻, and a proton, to give Zr(IV) with 1 × hypophosphite, at a net charge of 0", "ligand": {"name": "hypophosphite", "as_a_neutral_molecule": "H₃PO₂", "SMILES_without_its_movable_protons,_and_with_its_donors_numbered": "[O-:1][PH2]=[O:2]"}, "about": "An equilibrium in water at 25 °C and infinite dilution, of the sort that decides what wet etches, cleans and polishes dissolve and keep in solution. A complex here has one central atom, and is given in its lowest form found, with whatever number of bound waters that has. Ions and ligands are crossed to fill series, so many of these species would really precipitate, polymerise or react further, or form too slowly to be seen, and none of that is considered.", "series": ["Exchange of hydroxide, oxide or water for H₂PO₂⁻, and a proton, to give M(IV) with 1 × hypophosphite, at a net charge of 0", "Exchange of hydroxide, oxide or water for L, with a charge of −1, and a proton, to give Zr(IV) with 1 × L, at a net charge of 0", "Exchange of hydroxide, oxide or water for H₂PO₂⁻, and a proton, to give Zr(IV) with n × hypophosphite, at a net charge of 0", "Exchange of hydroxide, oxide or water for H₂PO₂⁻, and a proton, to give Zr(IV) with 1 × hypophosphite, at a net charge of q"], "method": {"solvent": "There are two models of the water, both inside a continuum. The fuller one gives each solute 12 explicit outer waters, beyond any that are bound to its centre. The other has no outer waters. The continuum has no hydrogen bonds, and hydrates small or highly charged ions too weakly, so without outer waters a reaction that neutralises charge is often too favourable by many powers of ten.", "structures": "The learned potential OrbMol-v2, with a cheap continuum and corrections from DFT, searched the number of bound waters, the donors, the protons' places, the shape and the conformation. The lowest forms were then relaxed in B3LYP-D4 by PySCF, in C-PCM water with SMD's radii, with def2-SVP on H to F, def2-TZVP on heavier atoms (less the main groups' f functions), and diffuse functions on N, chalcogens and halogens. They were ranked by their free energy in ωB97M-V, the main method, less 8 kJ/mol for each bound water, which is our estimate of its gain from outer waters. The lowest was given outer waters, as were any close second and any likely form with one or two more bound waters, which may last only among outer ones. The lowest of those was then taken, by that method and the potential's vibrations, or by DFT's own where those were in doubt. It's used in every method. The model with no outer waters uses the form from which that cluster was begun, which needn't be its own lowest. Except under its clusters, a species is described below as it is with no outer waters.", "outer_waters": "The learned potential searched about 250 arrangements of the outer waters on that form, and B3LYP-D4 relaxed the whole of the likeliest cluster in which the solute keeps its protons and ligands. Its vibrations are from one-sided differences of DFT's forces, less the potential's estimate of their anharmonic error. A solute X has the chemical potential of X(H₂O)₁₂, less that of (H₂O)₁₂ at a twelfth of the liquid's concentration. One minimum so stands for the liquid's many arrangements. Bound waters may come off as it relaxes, which leaves more than 12 outer ones, and those further ones are subtracted at water's own chemical potential. The solute's conformation isn't searched again among the waters, so it may keep an inner hydrogen bond that they would really open. A free ligand, or an ion with only water's ligands, usually has the mean of two or three independent searches. Any CCSD(T) value with outer waters is ωB97M-V's, plus what CCSD(T) changes in the reaction without them, in which each proton is for this counted as H₃O⁺ less H₂O. There is none if a species has another form among the waters.", "free_energies": "All methods share the terms for nuclear motion: a rigid rotor with B3LYP-D4's unscaled harmonic vibrations, from differences of its forces, with Grimme's free-rotor entropy for modes under about 100 cm⁻¹. Small imaginary wavenumbers, which waters' nearly free turns often give, count as real. The terms include the spin's multiplicity and the symmetry number, which for a complex and its clusters is that of its donors on the nearest ideal polyhedron, halved if it's chiral and its ligand isn't. A linear complex has the whole molecule's, if that is larger. Other forms, conformers and orbital degeneracy aren't counted. Solutes are at 1 mol/L, and water is the pure liquid.", "stand_ins": "So it searched again, with a closed-shell element standing in for the centre, for the outer waters of [Zr(OH)₄(H₂O)₂], and for the outer waters of [Zr(H₂PO₂)(OH)₃(H₂O)₂]. DFT relaxed both results with the real element, and the second was taken if it was clearly lower or a new form.", "energies": "Final energies are single points by PySCF, in the def2-TZVPD basis with density fitting, in SMD's continuum of water at 25 °C, with SMD18's radii for Br and I and at least 2 Å for each metal. Elements past Kr have def2's scalar-relativistic core potentials, and there is no other relativity, no spin–orbit coupling and no counterpoise correction. The second continuum is C-PCM, with 1.2 times the van der Waals radii (1.32 Å for H, and at least 2.4 Å for metals) and no surface tensions. The values in a vacuum are on the same structures. There most ions with two or more negative charges don't bind their last electrons, which only the basis holds in. CCSD(T) is a composite estimate of its basis limit in a vacuum, with ωB97M-V's solvation energy added: Hartree–Fock in quadruple zeta, MP2's correlation extrapolated from triple and quadruple zeta (both by PySCF), and Psi4's DLPNO-CCSD(T) less its local MP2 in triple zeta, with its normal cut-offs, but for a tight one on pairs and looser ones on triples. The bases are jun-cc-pV(n+d)Z for H, B to F and Al to Cl, cc-pwCVnZ for the d block, and aug-cc-pwCVnZ less its highest diffuse shell for the heavier p block, with core potentials from Cu on. The d block's outer cores and the heavier p block's d shells are correlated, and other cores are frozen. On 14 small reactions of ours, the local approximation was 0.014 eV (0.6% of their mean size) from canonical CCSD(T) on average, and at most 0.04 eV (3%), and bound every complex a little too weakly. ", "water": "With outer waters, a water molecule's chemical potential is the step from (H₂O)₁₂ to (H₂O)₁₃, by the means of about 16 searches of each. Without them, it's that of one molecule in the continuum, at 55.34 mol/L.", "protons": "With outer waters, the proton's chemical potential is calculated, as the step from (H₂O)₁₂ to H⁺(H₂O)₁₂. Without them it isn't calculated: its hydration free energy is −1112.5 kJ/mol, which Tissandier and colleagues derived from measurements (as given by Kelly, Cramer and Truhlar, J. Phys. Chem. B 111, 408).", "properties": "Charges, spins and Wiberg's bond orders are of ωB97M-V's orbitals in SMD, in intrinsic atomic orbitals that are built on the free atoms' Hartree–Fock orbitals. The frontier levels are that calculation's too, where the lowest empty one is often a diffuse state, and the dipole is about the centre of mass.", "tests": "Of 464 species that were searched again with twice the starts, 13 came out over 14 kJ/mol lower with outer waters, which is 2.5 powers of ten in a constant, and 13 as much higher. The largest fall was 25 kJ/mol. Of 925 searches of outer waters on ions that had several, 1 ended over 25 kJ/mol above their middle one, or the lower of two. Such a stray is left out, but wouldn't be noticed in a complex with a ligand, which nearly always has only one. In 189 reactions with no outer waters, ωB97M-V/def2-QZVPPD was 2.9 kJ/mol from the main method on average (4.2% of their free energies' mean size). In 189 reactions with no outer waters, ωB97M-V by Psi4 was 0.9 kJ/mol from the main method on average (1.3% of their free energies' mean size).", "runs": "The runs below include those on rival forms, whose warnings needn't apply to the forms that are used."}, "results": [{"model": "with 12 outer waters", "equation": "[Zr(OH)₄(H₂O)₂] + H₂PO₂⁻ + H⁺ ⇌ [Zr(H₂PO₂)(OH)₃(H₂O)₂] + H₂O", "known_error": "We found too few measured constants of this sort to check it. As a rough guide, this is the check of our binding constants. Against 553 binding constants that were measured, or follow from measured constants, ωB97M-V's values with 12 outer waters were 2.5 powers of ten off on average (50% of their mean size), with a mean error of +1.8.", "scatter": "Independent searches of one solute's outer waters scatter by about 6 kJ/mol, which here is a standard deviation of about 1.3 in the value.", "log₁₀ K of exchange": {"ωB97M-V": 10.8, "PBE0-D3(BJ)": 9.9, "r²SCAN-D4": 8.6, "CCSD(T)": 11.6}, "agreement": "The 4 methods agree in sign, and span 3.0, or 28% of ωB97M-V's value. They share the structures and the model of the water, whose errors aren't in that spread."}, {"model": "with no outer waters", "equation": "[Zr(OH)₄(H₂O)₂] + H₂PO₂⁻ + H⁺ ⇌ [Zr(H₂PO₂)(OH)₃(H₂O)₂] + H₂O", "known_error": "We found too few measured constants of this sort to check it. As a rough guide, this is the check of our binding constants. Against 553 binding constants that were measured, or follow from measured constants, ωB97M-V's values with no outer waters were 9.3 powers of ten off on average (185% of their mean size), with a mean error of +9.3.", "log₁₀ K of exchange": {"ωB97M-V": 11.8, "PBE0-D3(BJ)": 14.8, "r²SCAN-D4": 13.3, "LC-ωPBE-D3(BJ)": 15.0, "CCSD(T)": 14.2}, "agreement": "The 5 methods agree in sign, and span 3.2, or 27% of ωB97M-V's value. They share the structures and the model of the water, whose errors aren't in that spread.", "in_another_continuum": {"ωB97M-V in C-PCM": 13.9}}], "free_energy's_parts_kJ_per_mol": {"ωB97M-V energy in a vacuum": -1515.5, "ωB97M-V SMD solvation": 268.4, "the protons' cited hydration": 1112.5, "B3LYP-D4 nuclear motion, with spin and symmetry": 67.5, "total with no outer waters": -67.1, "ωB97M-V change to the model with outer waters": 5.3, "total with 12 outer waters": -61.8}, "species": [{"species": "[Zr(OH)₄(H₂O)₂]", "spin": "singlet", "coordination_number": 6, "shape": "distorted octahedral", "opposite_each_other": ["H₂O and OH", "H₂O and OH", "OH and OH"], "bonds_to_the_centre": [{"donor": "OH", "B3LYP-D4_lengths_Å": [2.015, 2.015, 2.033, 2.061], "ωB97M-V_bond_orders": [0.83, 0.83, 0.79, 0.7]}, {"donor": "H₂O", "B3LYP-D4_lengths_Å": [2.362, 2.386], "ωB97M-V_bond_orders": [0.27, 0.25]}], "ωB97M-V_charges_e": {"Zr": 1.71, "H₂O, on average": 0.15, "OH, on average": -0.51}, "most_positive_proton": {"on": "O", "ωB97M-V_charge_e": 0.434, "B3LYP-D4_bond_length_Å": 0.97}, "ωB97M-V_levels_eV": {"highest filled": -10.62, "lowest empty": 0.563}, "ωB97M-V_dipole_D": 12.21, "ωB97M-V_SMD_solvation_energy_kJ_per_mol": -176.8, "CCSD_T1_diagnostic": 0.0161, "B3LYP-D4_zero_point_energy_kJ_per_mol": 250.1, "symmetry_number": 2, "searched": {"relaxations by the learned potential": 264, "constitutions ranked by DFT": 14, "forms that DFT began to relax": 6}, "other_forms": [{"form": "[Zr(OH)₄(H₂O)]", "spin": "singlet", "shape": "trigonal bipyramidal", "donors": {"OH": 4, "H₂O": 1}, "free_energy_above_it_with_no_outer_waters_kJ_per_mol": {"ωB97M-V": 7.4, "PBE0-D3(BJ)": 0.7, "r²SCAN-D4": 7.3, "LC-ωPBE-D3(BJ)": 3.1}}, {"form": "[Zr(OH)₄(H₂O)₃]", "spin": "singlet", "shape": "capped octahedral", "donors": {"H₂O": 3, "OH": 4}, "free_energy_above_it_with_no_outer_waters_kJ_per_mol": {"ωB97M-V": 27.1, "PBE0-D3(BJ)": 32.0, "r²SCAN-D4": 24.3, "LC-ωPBE-D3(BJ)": 34.2}}], "its_clusters_with_outer_waters": [{"hydrogen_bonds_given_to_the_outer_waters": 7, "hydrogen_bonds_taken_from_them": 5, "ωB97M-V_charge_on_them_e": 0.01, "B3LYP-D4_bonds_to_the_centre_Å": {"OH": [2.018, 2.043, 2.054, 2.1], "H₂O": [2.294, 2.315]}, "ωB97M-V_chemical_potential_less_that_with_no_outer_waters_kJ_per_mol": -18.4}, {"hydrogen_bonds_given_to_the_outer_waters": 7, "hydrogen_bonds_taken_from_them": 4, "ωB97M-V_charge_on_them_e": 0.1, "B3LYP-D4_bonds_to_the_centre_Å": {"OH": [2.018, 2.028, 2.04, 2.074], "H₂O": [2.307, 2.366]}, "ωB97M-V_chemical_potential_less_that_with_no_outer_waters_kJ_per_mol": -4.7}, {"hydrogen_bonds_given_to_the_outer_waters": 8, "hydrogen_bonds_taken_from_them": 7, "ωB97M-V_charge_on_them_e": -0.05, "B3LYP-D4_bonds_to_the_centre_Å": {"OH": [2.003, 2.031, 2.077, 2.115], "H₂O": [2.304, 2.339]}, "ωB97M-V_chemical_potential_less_that_with_no_outer_waters_kJ_per_mol": -9.5}]}, {"species": "H₂PO₂⁻", "spin": "singlet", "ωB97M-V_most_negative_donor's_charge_e": -1.17, "ωB97M-V_levels_eV": {"highest filled": -9.719, "lowest empty": 1.41}, "ωB97M-V_dipole_D": 4.06, "ωB97M-V_SMD_solvation_energy_kJ_per_mol": -283.7, "CCSD_T1_diagnostic": 0.017, "B3LYP-D4_zero_point_energy_kJ_per_mol": 67.7, "symmetry_number": 2, "searched": {"relaxations by the learned potential": 132, "constitutions ranked by DFT": 1, "forms that DFT began to relax": 1}, "its_clusters_with_outer_waters": [{"hydrogen_bonds_given_to_the_outer_waters": 0, "hydrogen_bonds_taken_from_them": 6, "ωB97M-V_charge_on_them_e": -0.4, "ωB97M-V_chemical_potential_less_that_with_no_outer_waters_kJ_per_mol": -8.1}, {"hydrogen_bonds_given_to_the_outer_waters": 0, "hydrogen_bonds_taken_from_them": 6, "ωB97M-V_charge_on_them_e": -0.4, "ωB97M-V_chemical_potential_less_that_with_no_outer_waters_kJ_per_mol": -12.8}, {"hydrogen_bonds_given_to_the_outer_waters": 0, "hydrogen_bonds_taken_from_them": 6, "ωB97M-V_charge_on_them_e": -0.41, "ωB97M-V_chemical_potential_less_that_with_no_outer_waters_kJ_per_mol": -16.1}]}, {"species": "[Zr(H₂PO₂)(OH)₃(H₂O)₂]", "spin": "singlet", "coordination_number": 6, "shape": "distorted octahedral", "opposite_each_other": ["H₂O and OH", "H₂O and OH", "O of H₂PO₂ and OH"], "bonds_to_the_centre": [{"donor": "O of H₂PO₂", "B3LYP-D4_lengths_Å": [2.144], "ωB97M-V_bond_orders": [0.51]}, {"donor": "OH", "B3LYP-D4_lengths_Å": [1.998, 2.003, 2.004], "ωB97M-V_bond_orders": [0.87, 0.86, 0.84]}, {"donor": "H₂O", "B3LYP-D4_lengths_Å": [2.328, 2.366], "ωB97M-V_bond_orders": [0.3, 0.26]}], "ωB97M-V_charges_e": {"Zr": 1.71, "H₂PO₂": -0.58, "OH, on average": -0.46, "H₂O, on average": 0.13}, "most_positive_proton": {"on": "O", "ωB97M-V_charge_e": 0.436, "B3LYP-D4_bond_length_Å": 0.971}, "ωB97M-V_levels_eV": {"highest filled": -10.598, "lowest empty": 0.627}, "ωB97M-V_dipole_D": 10.01, "ωB97M-V_SMD_solvation_energy_kJ_per_mol": -161.3, "CCSD_T1_diagnostic": 0.016, "B3LYP-D4_zero_point_energy_kJ_per_mol": 294.3, "symmetry_number": 1, "searched": {"relaxations by the learned potential": 176, "constitutions ranked by DFT": 19, "forms that DFT began to relax": 9}, "other_forms": [{"form": "[Zr(H₂PO₂)(OH)₃(H₂O)]", "spin": "singlet", "shape": "trigonal bipyramidal", "donors": {"O of H₂PO₂": 1, "OH": 3, "H₂O": 1}, "free_energy_above_it_with_no_outer_waters_kJ_per_mol": {"ωB97M-V": 25.4, "PBE0-D3(BJ)": 18.9, "r²SCAN-D4": 24.5, "LC-ωPBE-D3(BJ)": 21.9}}], "B3LYP-D4_harmonic_wavenumbers_cm⁻¹": "4 43 62 76 93 113 132 144 146 160 173 177 189 199 230 239 260 289 303 325 336 349 360 374 456 528 549 559 568 602 798 866 904 1009 1092 1118 1169 1580 1591 2454 2458 3226 3755 3801 3833 3834 3836 3841", "B3LYP-D4_atoms_Å": "Zr 0.000 0.000 0.000; O -1.118 0.328 1.799; P -2.190 1.229 2.439; O -2.823 2.230 1.504; H -3.156 0.377 3.002; H -1.588 1.873 3.535; O 0.917 0.464 -1.720; O 1.460 -1.050 0.880; O -1.150 -1.519 -0.603; O -1.518 1.600 -0.743; O 1.085 1.942 0.806; H -1.154 2.349 -1.241; H 0.751 1.177 -2.351; H 1.474 2.548 0.155; H 2.257 -0.722 1.319; H -1.352 -1.790 -1.509; H 0.628 2.503 1.453; H -2.078 1.980 -0.011", "its_clusters_with_outer_waters": [{"hydrogen_bonds_given_to_the_outer_waters": 4, "hydrogen_bonds_taken_from_them": 5, "ωB97M-V_charge_on_them_e": -0.01, "B3LYP-D4_bonds_to_the_centre_Å": {"O of H₂PO₂": [2.132], "OH": [2.01, 2.031, 2.032], "H₂O": [2.271, 2.309]}, "ωB97M-V_chemical_potential_less_that_with_no_outer_waters_kJ_per_mol": -19.9}], "the_first_cluster's_B3LYP-D4_atoms_Å": "Zr 0.000 0.000 0.000; O -1.267 0.340 1.681; P -2.463 1.170 2.180; O -3.058 2.116 1.159; H -3.431 0.260 2.634; H -2.043 1.867 3.323; O 1.073 0.434 -1.670; O 1.309 -1.240 0.934; O -1.164 -1.429 -0.801; O -1.407 1.581 -0.924; O 1.102 1.791 0.857; H -0.943 2.428 -1.194; H 1.061 1.291 -2.120; H 1.642 2.345 0.233; H 1.885 -0.955 1.658; H -1.155 -1.671 -1.753; H 0.722 2.426 1.524; H -2.132 1.841 -0.305; O 4.824 -0.232 -0.862; H 5.697 -0.573 -1.108; H 4.223 -1.024 -0.874; O -0.188 3.790 -1.726; H 0.761 3.693 -1.481; H -0.237 3.565 -2.688; O 0.110 3.632 2.523; H 0.788 4.295 2.722; H -0.515 4.073 1.891; O -0.966 -1.850 -3.566; H 0.022 -1.865 -3.607; H -1.275 -2.623 -4.062; O 3.084 -2.334 -0.875; H 2.423 -1.995 -0.221; H 2.649 -2.206 -1.746; O -3.840 -0.786 -0.507; H -2.880 -1.007 -0.590; H -3.853 0.170 -0.354; O -2.013 0.746 -3.539; H -1.911 0.956 -2.586; H -1.660 -0.166 -3.629; O 4.035 1.836 -2.447; H 3.538 1.470 -3.195; H 4.306 1.047 -1.908; O -1.693 4.525 0.681; H -2.249 3.725 0.822; H -1.248 4.371 -0.175; O -0.430 2.851 -4.306; H -0.956 2.033 -4.113; H 0.421 2.530 -4.643; O 1.725 -1.582 -3.245; H 2.288 -1.300 -3.981; H 1.527 -0.755 -2.715; O 2.418 3.342 -0.908; H 3.026 2.809 -1.491; H 2.947 4.077 -0.565"}], "run_times": ["a search by a learned potential (OrbMol-v2, with a cheap continuum), with single points by B3LYP-D4 in C-PCM water in PySCF, 3 runs (3 to 21 atoms): 18 to 189 s each on 8 vCPUs (AMD EPYC, Intel Xeon).", "relaxation of the likeliest forms by B3LYP-D4 in C-PCM water, in PySCF, 2 runs (18 to 21 atoms): 296 to 895 s each on 8 vCPUs (Intel Xeon).", "a search by a learned potential (OrbMol-v2, with a cheap continuum), with single points and forces by B3LYP-D4 in C-PCM water in PySCF, 2 runs (21 to 24 atoms): 198 to 485 s each on 8 vCPUs (AMD EPYC, Intel Xeon).", "relaxation of the likeliest forms by B3LYP-D4 in C-PCM water, in PySCF, 2 runs (3 to 5 atoms): 17 to 26 s each on 4 vCPUs (AMD EPYC).", "vibrations by B3LYP-D4 in C-PCM water, in PySCF, 3 runs (3 to 12 atoms): 5 to 289 s each on 4 vCPUs (AMD EPYC).", "def2-TZVPD single points in PySCF, in four functionals in SMD water, and in ωB97M-V also in C-PCM and a vacuum, 10 runs (3 to 18 atoms): 11 to 455 s each on 4 vCPUs (AMD EPYC).", "vibrations by B3LYP-D4 in C-PCM water, in PySCF, 4 runs (15 to 18 atoms): 171 to 378 s each on 16 vCPUs (AMD EPYC).", "a search for forms with more bound waters by a learned potential (OrbMol-v2, with a cheap continuum), with single points by B3LYP-D4 in C-PCM water in PySCF, 2 runs (21 to 24 atoms): 81 to 121 s each on 8 vCPUs (Intel Xeon).", "a search of outer waters by a learned potential (OrbMol-v2, with a cheap continuum), 7 runs (41 to 54 atoms): 505 to 1,023 s each on 32 vCPUs (AMD EPYC).", "relaxation with outer waters by B3LYP-D4 in C-PCM water, in PySCF, 11 runs (41 to 54 atoms): 329 to 1,497 s each on 16 vCPUs (AMD EPYC, Intel Xeon).", "a search of outer waters by a learned potential (OrbMol-v2, with a cheap continuum), with a closed-shell stand-in for the centre, 4 runs (51 to 54 atoms): 748 to 1,561 s each on 32 vCPUs (AMD EPYC, Intel Xeon).", "vibrations with outer waters by B3LYP-D4 in C-PCM water, in PySCF, 11 runs (41 to 54 atoms): 1,113 to 2,387 s each on 32 vCPUs (AMD EPYC, Intel Xeon).", "def2-TZVPD single points in PySCF, in three functionals in SMD water, 3 runs (51 atoms): 867 to 1,027 s each on 16 vCPUs (AMD EPYC, Intel Xeon).", "def2-TZVPD single points in PySCF, in three functionals in SMD water, 3 runs (41 atoms): 666 to 893 s each on 8 vCPUs (AMD EPYC, Intel Xeon).", "def2-TZVPD single points in PySCF, in three functionals in SMD water (54 atoms): 619 s on 32 vCPUs (AMD EPYC)."]}